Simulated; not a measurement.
{"formula": "YMnNiSi2", "space_group": "I-4m2", "property": "magnetic ordering temperature, exchange couplings and magnons", "method": {"name": "r²SCAN linear response, with a classical Monte Carlo", "program": "The DFT code and UppASD 6.0.2"}, "notes": ["The spins are turned slightly, with all the electrons free to relax, and the energy is mapped on E = −Σ J e·e over pairs of unit vectors, so a positive J favours parallel spins.", "The Curie–Weiss temperature is much rougher than an ordering temperature, and can have the wrong sign where couplings compete.", "A coupling's neighbours are the number of such pairs that an atom of its first site has, on average.", "The remaining notes are on the crystal's structure and ground state.", "r²SCAN can give a metal moments that are too large, or that the real one lacks, and can choose the wrong order."], "caution": "Some of these results are doubtful; see the notes after them.", "structure": {"cell": {"a": 3.963, "c": 10.072}, "sites": [["Y", "2a", 0, 0, 0], ["Mn", "2c", 0, 0.5, 0.25], ["Ni", "2d", 0, 0.5, 0.75], ["Si", "4e", 0, 0, 0.3815]], "relaxed_in": "r²SCAN", "starting_structure": "a calculated one from the Open Quantum Materials Database"}, "values": {"curie_temperature_K": 330, "mean_field_temperature_K": 439, "curie_weiss_temperature_K": 439, "model_keeps_the_order": true, "magnon_bandwidth_meV": 112, "mean_spins_with_what_they_induce_μB": {"Mn": 3.93}, "chief_couplings": [{"pair": "Mn–Mn", "distance_Å": 3.96, "neighbours": 4, "J_meV": 3.2}, {"pair": "Mn–Mn", "distance_Å": 5.6, "neighbours": 4, "J_meV": -1.8}, {"pair": "Mn–Mn", "distance_Å": 5.76, "neighbours": 8, "J_meV": 13.2}, {"pair": "Mn–Mn", "distance_Å": 8.04, "neighbours": 16, "J_meV": 0.6}, {"pair": "Mn–Mn", "distance_Å": 8.86, "neighbours": 8, "J_meV": -0.9}, {"pair": "Mn–Mn", "distance_Å": 10.07, "neighbours": 2, "J_meV": -1.7}, {"pair": "Mn–Mn", "distance_Å": 10.82, "neighbours": 8, "J_meV": 1.0}]}, "ground_state": {"method": "r²SCAN", "program": "dft", "energy_above_hull_meV_per_atom": 13, "magnetic_order": "ferromagnetic"}, "notes_on_the_results": {"notes": ["In this calculation it is a metal. The moments on Y (0.10 μB) and Ni (0.37 μB) count as induced, and not as spins. Induced moments are by Hirshfeld's partitioning.", "All of one atom's couplings add up to: Mn +113 meV. The model fades them out between 12 and 24 Å, and each sum is of the faded ones, though the chief couplings are given whole.", "In the model this order is stable against every small turn, so no spiral, canting or other order lies lower.", "The magnons are from linear spin-wave theory without anisotropy, and the stiffness D of ħω = Dq² is 125 meV Å², the geometric mean of three principal values that run from 48 to 830. That is an exchange stiffness A of 2.5 pJ/m. But the long waves depend too much on distant couplings for that to be given as a value. The higher magnons would be broadened by the electrons' spin flips.", "The response is on a k-mesh of 1,125 points, with a smearing of 0.1 eV.", "A metal's distant couplings converge slowly. In our test on 142 metals of up to 16 atoms, by the force theorem, a k-mesh 1.5 times as fine, with the couplings faded out by 36 Å, changed the mean-field temperature by a median 1%. It changed those stiffnesses and magnon speeds that we would give as values by a median 3%, and one in ten by over 14%, and it reversed the order's stability against small turns in 9 of the metals."]}, "run_times": {"this_property": ["r²SCAN single point (5 atoms, 200 k-points, spin-polarised, light settings): 7 s on 4 vCPUs (AMD EPYC).", "r²SCAN single point with exchange couplings (5 atoms, 1,125 k-points, spin-polarised): 11 min on 4 vCPUs (Intel Xeon).", "UppASD, classical Heisenberg Monte Carlo temperature scan with the model's ground state and spin waves (1 spin and 370 couplings per cell, supercells of some thousands of spins): 6.5 min on 2 vCPUs (AMD EPYC).", "Together these used 59 vCPU-minutes."]}}